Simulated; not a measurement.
{"formula": "U2MnC3", "space_group": "Immm", "property": "Bader charges", "method": {"name": "r²SCAN, with Bader's analysis of the density", "program": "our DFT code", "known_error": "In our tests on over 100 crystals, our DFT code's and VASP's mean charges of an element differed by 0.01 e in the median, and by about 0.3 e at most, in perchlorates, where our DFT code's match a calculation with all the electrons."}, "notes": ["Sites are numbered by element in the order of the structure's list, and are given only where an element's atoms differ by 0.05 e or more.", "A Bader charge is not an oxidation state: in a salt it's usually smaller, and in an alloy it also counts how the atoms share the space.", "Our own script averages the atoms' charges, and gives any maximum of the density on a bond between two like atoms of a non-metal or metalloid to those atoms.", "Electrons between the atoms, as in an electride, count as an atom's unless the density has a maximum there.", "The values leave out spin–orbit coupling.", "The remaining notes are on the crystal's structure and ground state.", "A partly filled 5f shell has several states in r²SCAN, and a calculation can end in one that is up to 0.1 eV per atom above the lowest, with another gap and another ranking of the magnetic orders. In our tests, r²SCAN's volumes for metals with moments on uranium ran from 4% too small to 7% too large. In our tests against measurement, r²SCAN bound uranium's carbides too weakly, by 0.05 to 0.3 eV per atom, and most where they have least carbon.", "DFT can miss strong correlation in the 5f bands of uranium, so the real states at the Fermi level may be quite different.", "r²SCAN can give a metal moments that are too large, or that the real one lacks, and can choose the wrong order."], "caution": "The crystal's structure or ground state is in some doubt; see the notes after the results.", "structure": {"cell": {"a": 3.35, "b": 3.796, "c": 12.547}, "sites": [["U", "4i", 0, 0, 0.3532], ["Mn", "2a", 0, 0, 0], ["C", "2d", 0.5, 0, 0.5], ["C", "4i", 0, 0, 0.1668]], "relaxed_in": "r²SCAN", "starting_structure": "a calculated one, made by putting other elements into a structure from the Materials Project or the Crystallography Open Database and relaxing it with the learned potential PET-OMat"}, "values": {"mean_charges_e": {"U": 1.95, "Mn": 0.81, "C": -1.57}, "charges_of_unlike_sites_e": {"C1": -1.51, "C2": -1.6}, "mean_basin_volumes_Å3": {"U": 16.8, "Mn": 10.9, "C": 11.8}}, "ground_state": {"method": "r²SCAN", "program": "our DFT code", "energy_above_hull_meV_per_atom": 0, "magnetic_order": "antiferromagnetic"}, "notes_on_the_results": {"notes": ["The remaining notes are on the crystal's structure and ground state.", "The ground state's moments on uranium are the spins alone, without the orbital moments that spin–orbit coupling brings. The real moments on uranium, and their order, may be quite different, and in many such metals they vanish.", "In its magnetic order, a distortion shifts atoms by up to 0.02 Å, which is averaged out in the structure that is given.", "Spin–orbit coupling takes the ground state's density of states at the Fermi level from 0.57 to 0.76 per eV per atom. So large a change may come from a sharp peak, and is then unreliable."]}, "run_times": {"this_property": ["Our DFT code, r²SCAN single point with Bader charges (12 atoms, 540 k-points, spin-polarised): 44 s on 16 vCPUs (AMD EPYC)."]}}